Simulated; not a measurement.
{"formula": "BaLa2In2O7", "space_group": "P4_2/mnm", "property": "point defect", "of": {"defect": "Ba vacancy"}, "method": {"name": "DD-RSH-CAM supercell at one k-point, with the atoms held where r²SCAN left them after a search in PBEsol, and corrected for its size", "program": "VASP 6.6.1, with our DFT code for the band gap and the permittivities, and pydefect 0.10.1 for the correction"}, "notes": ["The exact exchange is cut off at 7.1 Å, the radius of a sphere of the supercell's volume, but the nearest images lie only 8.4 Å apart. A bond's or an ion's electrons spread over an Å or two, so they partly exchange with their own copies, which lowers the valence band, and can put a level in DD-RSH-CAM too high in the gap by perhaps 0.2 eV.", "The remaining notes are on the crystal's structure and ground state.", "The gap in r²SCAN is typically 20 to 30% too narrow, by our tests."], "caution": "Some of these results are doubtful; see the notes after them.", "values": {"stable_charges": null, "transition_levels": null}, "structure": {"cell": {"a": 5.942, "c": 20.798}, "sites": [["Ba", "4f", 0.2421, 0.2421, 0], ["La", "8j", 0.2257, 0.2257, 0.1846], ["In", "8j", 0.2424, 0.2424, 0.3989], ["O", "4e", 0, 0, 0.0914], ["O", "4e", 0, 0, 0.3679], ["O", "4g", 0.2969, 0.7031, 0], ["O", "8h", 0, 0.5, 0.1131], ["O", "8j", 0.3136, 0.3136, 0.29]], "relaxed_in": "r²SCAN", "starting_structure": "a measured one from the Crystallography Open Database"}, "ground_state": {"method": "r²SCAN", "program": "our DFT code", "energy_above_hull_meV_per_atom": 0, "magnetic_order": "none"}, "notes_on_the_results": {"notes": ["Charges from +2 to −2 were calculated, in a supercell of 96 atoms whose images lie 8.4 Å apart. There, at one mean-value k-point, away from Γ, VASP relaxed 36 defect structures with PBEsol, and then, with r²SCAN, the best at each charge that the defect held. A relaxation stops, often at its first step in the second functional, once it is predicted to gain under 4 meV more in the first or 8 meV in the second, and that gain is counted. One that runs out of steps may have up to 50 meV left. The size correction (after Kumagai and Oba) uses a static permittivity of 22.", "VASP then ran DD-RSH-CAM on six of the defect's structures and on the perfect cell, with the atoms held. Those are the states that were stable in r²SCAN or might become so, and the hybrid hasn't tested any other charge. The valence-band top is the perfect cell's highest level, moved by r²SCAN's step from its k-point to the true top, and the gap of 5.2 eV is DD-RSH-CAM's by our DFT code. DD-RSH-CAM's share of exact exchange falls from 100% at short range to 23% at long range, which is the inverse of the crystal's electronic permittivity, and is half way between at 0.3 Å.", "Its levels in DD-RSH-CAM aren't settled, since the exact exchange reaches too far for a supercell of this shape.", "Counting from the valence-band top, the study from r²SCAN's energies, in HSE06's gap of 4.1 eV, has (+1/−1) unsettled at 0.38 eV; (−1/−2) at 0.82 eV. That puts (−1/−2) 3.26 eV below HSE06's conduction-band bottom. That study's energy at a charge of −1 isn't plain r²SCAN's, whose self-interaction tends to spread a carrier. The trapped hole's energy is taken from its orbital, as calculated in the same structure without that carrier. Not all of that study's levels are settled.", "These further numbers aren't settled. By DD-RSH-CAM's own states, at +2, +1, 0, −1 and −2, (+1/−1) lies 1.61 eV above the valence-band top, and (−1/−2) lies 1.70 eV above the valence-band top."], "on_the_method": {"known_error": "This sort of defect wasn't checked systematically, but donors' levels deeper than 0.1 eV were 0.4 eV from measured ones on average, and anion vacancies' 0.2 eV."}}, "run_times": {"this_property": ["Our DFT code, r²SCAN DFPT permittivity and Born charges with their ground state (48 atoms, 16 k-points, further k-points of its own for the field's response): 76 s on 16 vCPUs (AMD EPYC).", "Our DFT code, RPA@r²SCAN dielectric matrix at one q-point with its ground state (48 atoms, 2 k-points, 3,063 empty bands, 100 eV screening cutoff): 5.1 min on 16 vCPUs (AMD EPYC).", "Our DFT code, DD-RSH-CAM single point (48 atoms, 16 k-points): 3.6 min on 32 vCPUs (AMD EPYC).", "Our DFT code, DD-RSH-CAM's screened stand-in single point with band energies (48 atoms, 16 k-points, bands at 1 k-point): 4.5 min on 32 vCPUs (AMD EPYC).", "Our DFT code, r²SCAN single point (48 atoms, 16 k-points): 24 s on 4 vCPUs (AMD EPYC).", "Our DFT code, HSE06 single point with band energies (48 atoms, 16 k-points, bands at 1 k-point): 5.1 min on 32 vCPUs (AMD EPYC).", "Our DFT code, r²SCAN single point with band energies (48 atoms, 36 k-points, bands at 4 k-points): 16 s on 16 vCPUs (AMD EPYC).", "Our DFT code, r²SCAN DFPT Γ-point phonons, permittivity and Born charges with their ground state (48 atoms, 16 k-points, further k-points of its own for the field's response): 3.8 min on 16 vCPUs (AMD EPYC).", "pydefect, finite-size charge corrections, 40 runs: 2 to 10 s each on 4 vCPUs, summing to 2.1 min.", "Its runs, timed or not, include those on the perfect crystal, and the semilocal search for the defect's structures."]}}